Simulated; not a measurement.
{"formula": "Ca8N4Se", "space_group": "F-43m", "property": "band gap", "method": {"name": "HSE06, without phonons or spin–orbit coupling, but for the values that name the coupling", "program": "dft", "known_error": "In our tests on 150 semiconductors to which it gave 1 to 4 eV, HSE06 missed the measured gap by 0.3 eV on average, and was up to about 1 eV too narrow in ionic ones."}, "structure": {"cell": {"a": 10.618}, "sites": [["Ca", "16e", 0.1467, 0.1467, 0.1467], ["Ca", "16e", 0.6078, 0.6078, 0.6078], ["N", "16e", 0.3759, 0.3759, 0.3759], ["Se", "4a", 0, 0, 0]], "relaxed_in": "r²SCAN", "starting_structure": "a calculated one from the Alexandria database"}, "values": {"band_gap_eV": 1.29, "gap_type": "direct", "valence_top_at": "L", "conduction_bottom_at": "L", "least_direct_gap_eV": 1.29, "band_gap_with_spin_orbit_eV": 1.29}, "ground_state": {"method": "r²SCAN", "program": "dft", "energy_above_hull_meV_per_atom": 82, "band_gap_eV": 0.98, "magnetic_order": "none"}, "notes_on_the_results": {"notes": ["Spin–orbit coupling doesn't change the gap in r²SCAN on this structure, and so is taken not to change HSE06's."]}, "run_times": {"this_property": ["HSE06 single point with band energies (13 atoms, 4×4×4 k-mesh, bands at 2 k-points): 51 s on 16 vCPUs (AMD EPYC).", "r²SCAN+SOC single point with band energies (13 atoms, 3×3×3 k-mesh, with a search for the band edges over many further k-points): 30 s on 16 vCPUs (AMD EPYC).", "Together these used 22 vCPU-minutes.", "Of these, the runs added for a study of the band edges with spin–orbit coupling (methods run: r²SCAN+SOC) used 8.0 vCPU-minutes.", "A calculation may also rest on runs that weren't added for it."]}}